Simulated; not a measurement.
{"formula": "CuMgInTe3", "space_group": "Cm", "property": "point defect", "of": {"defect": "Cu vacancy"}, "method": {"name": "DD-RSH-CAM supercell at one k-point, with the atoms held where r²SCAN+rVV10 left them after a search in PBEsol, and corrected for its size", "program": "VASP 6.6.1, with our DFT code for the band gap and the permittivities, and pydefect 0.10.1 for the correction"}, "notes": ["Charges from +1 to −1 were calculated, in a supercell of 48 atoms whose images lie 10.9 Å apart. There, at one mean-value k-point, away from Γ, VASP relaxed six defect structures with PBEsol, and then, with r²SCAN+rVV10, the best at each charge that the defect held. A relaxation stops, often at its first step in the second functional, once it is predicted to gain under 4 meV more in the first or 8 meV in the second, and that gain is counted. One that runs out of steps may have up to 50 meV left. The size correction (after Kumagai and Oba) uses a static permittivity of 10.5 to 11.0 by axis.", "The remaining notes are on the crystal's structure and ground state.", "r²SCAN+rVV10 puts Cu's and Ag's filled d levels too high, so such a compound's gap is typically 0.6 to 1.1 eV too narrow, and can close.", "With spin–orbit coupling a gap in r²SCAN+rVV10 is usually too narrow, so it needn't be nearer the real one than the gap without."], "caution": "Some of these results are doubtful; see the notes after them.", "structure": {"cell": {"a": 14.748, "b": 4.443, "c": 6.277, "beta": 115.18}, "sites": [["Cu", "2a", 0, 0, 0], ["Mg", "2a", 0.3384, 0, 0.3245], ["In", "2a", 0.6631, 0, 0.6373], ["Te", "2a", 0.1572, 0, 0.9131], ["Te", "2a", 0.4985, 0, 0.2042], ["Te", "2a", 0.8448, 0, 0.5957]], "relaxed_in": "r²SCAN+rVV10", "starting_structure": "a calculated one, made by putting other elements into a structure from the Materials Project or the Crystallography Open Database and relaxing it with the learned potential PET-OMat"}, "values": {"host_band_gap_eV": 1.85, "stable_charges": [0, -1], "transition_levels": [{"charges": "0/-1", "above_valence_band_eV": null, "below_conduction_band_eV": null}]}, "ground_state": {"method": "r²SCAN+rVV10", "program": "our DFT code", "energy_above_hull_meV_per_atom": 27, "magnetic_order": "none"}, "notes_on_the_results": {"notes": ["VASP then ran DD-RSH-CAM on three of the defect's structures and on the perfect cell, with the atoms held. Those are the states that were stable in r²SCAN or might become so, and the hybrid hasn't tested any other charge. The valence-band top is the perfect cell's highest level, moved by r²SCAN's step from its k-point to the true top, and the gap of 1.9 eV is DD-RSH-CAM's by our DFT code. These values leave out spin–orbit coupling, which narrows the ground state's gap by 0.12 eV. DD-RSH-CAM's share of exact exchange falls from 100% at short range to 12% at long range, which is the inverse of the crystal's electronic permittivity, and is half way between at 0.4 Å. In our tests DD-RSH-CAM gives Cu₂O its measured gap, but makes those of CuCl, CuBr and CuI 0.5 to 0.8 eV too wide.", "A carrier is widely spread in the hybrid. In so small a cell its exchange with itself and the size correction then make its level too deep, so that isn't settled. In our tests such acceptors came out 0.15 to 0.35 eV deeper than measured.", "As the Fermi level rises through the gap, the defect's charge goes from 0 to −1. (0/−1) isn't settled, and came out 0.17 eV above the valence-band top and 1.68 eV below the conduction-band bottom. No positive state was found to be stable in the gap (though the crossing (+1/0) lies only 0.45 eV inside the valence band).", "Counting from the valence-band top, the study from r²SCAN+rVV10's energies, in HSE06's gap of 1.4 eV, has (0/−1) not settled.", "At a charge of −1, its 4 nearest Te (at first 2.57 to 2.60 Å away) move about 0.1 Å inwards. At a charge of 0, with one unpaired electron and 61% of the atoms' spin on four Te, its 4 nearest Te (at first 2.57 to 2.60 Å away) move about 0.05 Å inwards.", "At a charge of 0 a carrier has a wide orbital, which in so small a cell gains up to 0.19 eV too much by exchange with itself, so it may be bound that much less."], "on_the_method": {"known_error": "This sort of defect wasn't checked systematically, but donors' levels deeper than 0.1 eV were 0.4 eV from measured ones on average, and anion vacancies' 0.2 eV."}}, "run_times": {"this_property": ["Our DFT code, r²SCAN DFPT permittivity and Born charges with their ground state (6 atoms, 135 k-points, further k-points of its own for the field's response): 55 s on 16 vCPUs (AMD EPYC).", "Our DFT code, RPA@r²SCAN dielectric matrix at one q-point with its ground state (6 atoms, 4 k-points, 776 empty bands, 150 eV screening cutoff): 22 s on 16 vCPUs (Intel Xeon).", "Our DFT code, DD-RSH-CAM single point (6 atoms, 72 k-points): 45 s on 16 vCPUs (AMD EPYC).", "Our DFT code, DD-RSH-CAM's screened stand-in single point with band energies (6 atoms, 72 k-points, bands at 3 k-points): 69 s on 16 vCPUs (AMD EPYC).", "Our DFT code, r²SCAN single point, 2 runs (6 atoms): 12 s (48 k-points) and 22 s (192 k-points) on 4 vCPUs (AMD EPYC).", "Our DFT code, r²SCAN single point with band energies, 2 runs (6 atoms, 135 k-points): 18 s (bands at 22 k-points) and 35 s (bands at 164 k-points) on 4 vCPUs (AMD EPYC).", "Our DFT code, HSE06 single point with band energies (6 atoms, 72 k-points, bands at 3 k-points): 80 s on 16 vCPUs (AMD EPYC).", "Our DFT code, r²SCAN single point with band energies (6 atoms, 135 k-points, bands at 4 k-points): 12 s on 4 vCPUs (Intel Xeon 6975P-C).", "Our DFT code, r²SCAN DFPT Γ-point phonons, permittivity and Born charges with their ground state (6 atoms, 135 k-points, further k-points of its own for the field's response): 4.6 min on 4 vCPUs (Intel Xeon 6975P-C).", "pydefect, finite-size charge corrections, 15 runs: 1 to 4 s each on 4 vCPUs, summing to 31 s.", "Its runs, timed or not, include those on the perfect crystal, and the semilocal search for the defect's structures."]}}